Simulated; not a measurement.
{"formula": "K2Ta3WO12", "space_group": "R-3m", "property": "electric field gradients and quadrupole couplings", "method": {"name": "r²SCAN", "program": "dft", "known_error": "In our tests on 74 crystals, none a known magnet or with a U, 83 quadrupole couplings lay typically 10% from the measured ones, but small ones can be far off, and in four salts with nearly degenerate d orbitals Fe's Mössbauer splittings were mostly 1.6 to 3 times too large."}, "notes": ["The gradients are for atoms at rest. Vzz is the tensor's principal value of largest size. A coupling is the size of eQVzz/h, for the isotope's tabulated quadrupole moment Q (Stone, IAEA, INDC(NDS)-0833, 2021). A site's number counts its element's sites in the structure's order.", "Spin–orbit coupling is left out, which can move the gradients at and beside Ta and W. In our tests it moved some heavy elements' by next to nothing, and Bi's in Bi₂Se₃ by over half.", "We haven't compared a gradient at W with measurement, so the known error doesn't cover it.", "The gradients are those of the magnetic state, whose order, uneven filling of the orbitals or slight distortion can give a site a gradient or an asymmetry that the structure's symmetry forbids. Where it makes a site's atoms differ, the largest is given. An NQR line leaves out the hyperfine field of that order, which would split it.", "The remaining notes are on the crystal's structure and ground state.", "Without a U, r²SCAN can turn an insulating oxide or halide with moments into a metal.", "r²SCAN can give a metal moments that are too large, or that the real one lacks, and can choose the wrong order."], "caution": "Some of these results are doubtful; see the notes after them.", "structure": {"cell": {"a": 7.374, "c": 17.951}, "sites": [["K", "6c", 0, 0, 0.3808], ["Ta", "9d", 0.5, 0, 0.5], ["W", "3a", 0, 0, 0], ["O", "18h", 0.1217, 0.8783, 0.9388], ["O", "18h", 0.1265, 0.8735, 0.1896]], "relaxed_in": "r²SCAN", "starting_structure": "a calculated one from the Alexandria database"}, "values": {"sites": {"K": {"Vzz_1e21_V_per_m2": 0.18, "asymmetry": 0.0, "Vzz_axis": "along c", "isotope": "39K", "quadrupole_coupling_size_MHz": 0.263, "highest_NQR_line_MHz": 0.131}, "Ta": {"Vzz_1e21_V_per_m2": 6.53, "asymmetry": 0.16, "isotope": "181Ta", "quadrupole_coupling_size_MHz": 501, "highest_NQR_line_MHz": 107}, "W": {"Vzz_1e21_V_per_m2": -3.69, "asymmetry": 0.0}, "O1": {"Vzz_1e21_V_per_m2": -1.33, "asymmetry": 0.98, "isotope": "17O", "quadrupole_coupling_size_MHz": 0.822, "highest_NQR_line_MHz": 0.218}, "O2": {"Vzz_1e21_V_per_m2": 2.42, "asymmetry": 0.59, "isotope": "17O", "quadrupole_coupling_size_MHz": 1.5, "highest_NQR_line_MHz": 0.425}}}, "ground_state": {"method": "r²SCAN", "program": "dft", "energy_above_hull_meV_per_atom": 96, "magnetic_order": "ferromagnetic", "kind_of_order_is_decided_in_this_method": false}, "notes_on_the_results": {"notes": ["At Ta, W, O1 and O2, a coarser mesh of k-points may change the gradient by up to a quarter, or by 0.04 × 10²¹ V/m² where it is small.", "Where the asymmetry is near 1, Vzz's sign and axis say little.", "The remaining notes are on the crystal's structure and ground state.", "The magnetic order is undecided, since a rougher run with opposed spins, which are slight within the atomic spheres, ended near or below parallel spins and wasn't followed up.", "The ground state's Fermi level lies about 0.2 eV below a gap of about 3.5 eV, with 1 hole between them for every 18 atoms."]}, "run_times": {"this_property": ["r²SCAN single point with electric field gradients, 2 runs (18 atoms, spin-polarised): 25 s (7×7×7 k-mesh) and 48 s (9×9×9 k-mesh) on 16 vCPUs."]}}